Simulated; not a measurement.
{"formula": "Fe4Nb2O9", "space_group": "Cc", "property": "band gap", "method": {"name": "HSE06, without phonons or spin–orbit coupling", "program": "dft", "known_error": "In our tests on 44 magnetic insulators of 3d metals, HSE06 missed the measured gap, mostly an edge of absorption, by 0.7 eV on average, and was usually too wide."}, "notes": ["The least direct gap is taken within one spin.", "Coordinates of k are in the reciprocal axes of the conventional cell.", "The remaining notes are on the crystal's structure and ground state.", "r²SCAN+U can choose the wrong magnetic order, or give one to a crystal that really has none.", "With a U, an order of the d orbitals can distort a crystal far more than it really does."], "caution": "The crystal's structure or ground state is in some doubt; see the notes after the results.", "values": {"band_gap_eV": 2.46, "gap_type": "indirect, but nearly direct", "valence_top_at": "Γ", "conduction_bottom_at": "zone-boundary point k = (1, 0, 0)", "least_direct_gap_eV": 2.48, "least_direct_gap_at": "Γ", "sizes_of_the_largest_moments_within_atomic_spheres_μB": {"Fe": 3.43}}, "measured": ["Measured on Fe4Nb2O9 (antiferromagnetic, magnetic space group C2/c', P-3c1): ordered moment 3.52 μB (single crystal, for Fe, 5 K, single-crystal neutron diffraction)."], "structure": {"cell": {"a": 9.058, "b": 5.233, "c": 14.249, "beta": 90.03}, "sites": [["Fe", "4a", 0, 0.0045, 0], ["Fe", "4a", 0.0044, 0.0156, 0.7069], ["Fe", "4a", 0.3329, 0.0063, 0.8861], ["Fe", "4a", 0.3361, 0.0196, 0.679], ["Nb", "4a", 0.1633, 0.4876, 0.0502], ["Nb", "4a", 0.1701, 0.4782, 0.3353], ["O", "4a", 0.0032, 0.3251, 0.2774], ["O", "4a", 0.0063, 0.3321, 0.6122], ["O", "4a", 0.0194, 0.3671, 0.9406], ["O", "4a", 0.1567, 0.1642, 0.1074], ["O", "4a", 0.1619, 0.2063, 0.4457], ["O", "4a", 0.1879, 0.1893, 0.7789], ["O", "4a", 0.3037, 0.3678, 0.9422], ["O", "4a", 0.3264, 0.3024, 0.2776], ["O", "4a", 0.3372, 0.3697, 0.6037]], "relaxed_in": "r²SCAN+U (U = 2.5 eV on Fe)", "starting_structure": "a calculated one from the Materials Project"}, "ground_state": {"method": "r²SCAN+U", "program": "dft", "energy_above_hull_meV_per_atom": 0, "band_gap_eV": 1.88, "magnetic_order": "ferrimagnetic"}, "notes_on_the_results": {"notes": ["Both edges belong to the spin of the positive moments.", "The remaining notes are on the crystal's structure and ground state.", "The crystal's relaxation began in space group P-3c1 with 30 atoms in the primitive cell, and didn't keep that symmetry.", "The lowest calculated mixture of competing phases rests on the fitted energy of Fe, with which that metal's compounds are usually off by 0.1 eV for each of its atoms, and seldom by over 0.3. Alloys and other metal-rich compounds of Fe are left out in r²SCAN+U, and one of them might lower the mixture.", "Its opposed Fe moments are equal, as in an antiferromagnet, and it counts as ferrimagnetic only because no symmetry relates their sites."]}, "run_times": {"this_property": ["HSE06 single point with band energies (30 atoms, 30 k-points, bands at 4 k-points, spin-polarised): 7.8 min on 16 vCPUs (Intel Xeon)."]}}